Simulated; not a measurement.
{"formula": "La3Pd2Ag4", "space_group": "C2/m", "property": "relaxed structure and formation energy", "method": {"name": "r²SCAN", "program": "dft", "known_error": "On alloys and other crystals with few anions or none in our tests, it missed measured formation enthalpies by 0.05 eV per atom and volumes by 1.5% on average. Its competing phases and elements may have used any of our builds. Put on one zero, their energies agreed within 0.13 meV per atom in nine of ten, but about one magnetic run in fifty ended in another state."}, "notes": ["A learned potential took the relaxation's first steps, and DFT finished it. No distortion of lower symmetry was looked for, except any that an order of spins or orbitals brings, so the crystal may be unstable against one.", "The hull is built from a list of measured and predicted phases of these elements, in the same method. Most of those were relaxed by a learned potential and then loosely by DFT, which in a few left the potential's cell as it was.", "In our tests the cohesive energies of 22 transition metals missed by 0.4 eV per atom on average, and a compound carries its elements' errors in proportion.", "The states at the Fermi level are averaged over about 0.1 eV.", "A label such as La1 counts that element's sites, in the structure's order.", "The formation energy is relative to double hcp La, fcc Pd (ferromagnetic in r²SCAN, unlike the real metal; the moments lower that metal by about 10 meV per Pd atom) and fcc Ag.", "Our list of phases has no other structure of this formula, so none was compared."], "structure": {"cell": {"a": 11.643, "b": 4.431, "c": 9.279, "beta": 116.13}, "sites": [["La", "2a", 0, 0, 0], ["La", "4i", 0.3154, 0, 0.3614], ["Pd", "4i", 0.3917, 0, 0.7332], ["Ag", "4i", 0.0149, 0, 0.3579], ["Ag", "4i", 0.2646, 0, 0.924]], "relaxed_in": "r²SCAN", "before_relaxation": {"source": "a calculated one from the Alexandria database", "space_group": "C2/m", "cell": {"a": 11.761, "b": 4.441, "c": 9.394, "beta": 117.12}, "sites": [["La", "2a", 0, 0, 0], ["La", "4i", 0.3154, 0, 0.3662], ["Pd", "4i", 0.3912, 0, 0.7337], ["Ag", "4i", 0.0119, 0, 0.3555], ["Ag", "4i", 0.264, 0, 0.9219]]}}, "values": {"formation_energy_eV_per_atom": -0.485, "energy_above_hull_meV_per_atom": 39, "cohesive_energy_eV_per_atom": 3.98, "band_gap_eV": 0.0, "states_at_fermi_level_per_eV_per_atom": 0.63, "unenhanced_sommerfeld_coefficient_mJ_per_K2_per_mol_of_atoms": 1.48, "density_g_per_cm3": 8.2, "volume_Å3_per_atom": 23.88, "magnetic_order": "none", "dimensions_of_bonding": 3, "is_polar": false, "nearest_neighbours_Å": {"Ag–Ag": 2.73, "Pd–Ag": 2.76, "La–Pd": 3.1}, "neighbours": {"La1": "4 Pd at 3.14 Å, 8 Ag (2 at 3.25, 4 at 3.35 and 2 at 3.45 Å) and 2 La at 3.73 Å", "La2": "3 Pd (2 at 3.10 and 1 at 3.16 Å), 8 Ag at 3.22 to 3.83 Å and 2 La at 3.73 and 3.92 Å [1 more Pd at 3.88 Å]", "Pd": "3 Ag at 2.76 Å and 5 La (2 at 3.10, 2 at 3.14 and 1 at 3.16 Å)", "Ag1": "2 Pd at 2.76 Å, 2 Ag at 2.81 and 3.15 Å and 6 La at 3.22 to 3.49 Å", "Ag2": "3 Ag (2 at 2.73 and 1 at 3.15 Å), 1 Pd at 2.76 Å and 5 La (2 at 3.26, 2 at 3.35 and 1 at 3.45 Å)"}, "lowest_mixture_of_other_formulas": [{"formula": "LaPdAg", "space_group": "Pnma", "share_of_atoms": 0.667, "formation_energy_eV_per_atom": -0.636, "structure_is_by_analogy": true}, {"formula": "LaAg2", "space_group": "Imma", "share_of_atoms": 0.333, "formation_energy_eV_per_atom": -0.3, "structure_is_from": "the Materials Project"}], "energy_above_that_mixture_meV_per_atom": 39}, "notes_on_the_results": {"notes": ["No lower state came from starting with parallel or opposed spins."]}, "run_times": {"relaxation_and_ground_state": ["The learned potential PET-MAD, first guess at the structure, which DFT may not use (9 atoms): 17 s on 4 vCPUs (AMD EPYC).", "r²SCAN single point, 2 runs (9 atoms): 15 s (50 k-points, spin-polarised) and 15 s (160 k-points, light settings) on 4 vCPUs (AMD EPYC).", "r²SCAN single point, 9 runs: from 9 s (9 atoms, 160 k-points, spin-polarised, light settings) to 22 s (18 atoms, 80 k-points, spin-polarised, light settings) on 16 vCPUs (AMD EPYC), summing to 2.1 min.", "r²SCAN relaxation (9 atoms, 192 k-points, 7 steps): 14 s on 16 vCPUs (AMD EPYC).", "r²SCAN single point with band energies (9 atoms, 240 k-points, bands at 264 k-points): 15 s on 16 vCPUs (AMD EPYC).", "Together these used 45 vCPU-minutes."]}}